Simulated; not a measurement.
{"formula": "BiNiCrO5", "space_group": "P-1", "property": "refractive index and optical absorption", "method": {"name": "r²SCAN+U by independent particles, moved to HSE06's gap, without excitons, local fields, phonons or spin–orbit coupling", "program": "dft", "known_error": "We have no test on magnets, and in our tests on 54 other crystals with direct gaps over 1.2 eV, it missed the refractive index measured below the gap by 3% on average."}, "notes": ["HSE06 can hold up moments and open a false gap in a compound that is really a metal, as many with one d electron or a mixed valence are.", "The onsets share the error of HSE06's gap. In our tests on 44 magnetic insulators of 3d metals, HSE06 missed the measured gap, mostly an edge of absorption, by 0.7 eV on average, and was usually too wide.", "Coordinates of k are in the reciprocal axes of the conventional cell.", "The remaining notes are on the crystal's structure and ground state.", "In our tests on oxides, the gap in r²SCAN with a U missed measured ones by 0.5 eV on average, and was about as often too wide as too narrow.", "r²SCAN+U can choose the wrong magnetic order, or give one to a crystal that really has none."], "caution": "Some of these results are doubtful; see the notes after them.", "structure": {"cell": {"a": 5.22, "b": 6.76, "c": 6.804, "alpha": 111.32, "beta": 106.32, "gamma": 96.34}, "sites": [["Bi", "2i", 0.1029, 0.2636, 0.0321], ["Ni", "2i", 0.3312, 0.8593, 0.7372], ["Cr", "2i", 0.34, 0.3119, 0.6095], ["O", "2i", 0.0809, 0.2773, 0.3748], ["O", "2i", 0.2369, 0.1412, 0.7229], ["O", "2i", 0.2692, 0.9961, 0.0524], ["O", "2i", 0.3676, 0.735, 0.4283], ["O", "2i", 0.4136, 0.5835, 0.7948]], "relaxed_in": "r²SCAN+U (U = 2.4 eV on Ni and 1 eV on Cr)", "starting_structure": "a calculated one from the Open Quantum Materials Database"}, "values": {"refractive_index_at_long_wavelengths": 2.28, "electronic_permittivity": 5.19, "refractive_index_at_589_nm": 2.59, "refractive_index_at_589_nm_by_polarisation": {"at 19° from b": 2.44, "nearly perpendicular to the bc plane": 2.48, "at 5° from c": 2.83}, "birefringence_at_long_wavelengths": 0.113, "birefringence_at_589_nm": 0.387, "abbe_number": null, "onset_of_direct_absorption_at_1_per_μm_eV": 2.1, "onset_above_band_gap_eV": 0.11, "onset_of_direct_absorption_at_10_per_μm_eV": 3.53, "direct_absorption_at_589_nm_per_μm": 1.0, "efficiency_of_an_ideal_solar_cell_0.5_μm_thick_by_direct_absorption_percent": 17.1}, "ground_state": {"method": "r²SCAN+U", "program": "dft", "energy_above_hull_meV_per_atom": 50, "magnetic_order": "ferrimagnetic"}, "notes_on_the_results": {"notes": ["Every transition is moved up by 1.58 eV, which makes the least direct gap 2.08 eV, as in HSE06. The band gap in HSE06 is 1.99 eV, and without phonons nothing is absorbed between the two.", "The transition across r²SCAN+U's least direct gap, at the zone-boundary point k = (0.5, −0.5, 0), is forbidden or nearly so: its Kane energy 2|p|²/m is under 0.01 eV. No transition at that point up to 3.0 eV higher has a mean Kane energy of 1 eV.", "The polarisations' onsets lie close together: their spread, from where one reaches 1 per μm to where all do, is 0.08 eV.", "Up to 9 eV, the mean ε₂, smoothed by 0.1 eV, has peaks of 1.3 at 2.5 eV, 2.7 at 4.6 eV and 7.3 at 7.4 eV.", "Light of 589 nm lies above the direct gap, so the index there is the real part of a complex one, which we haven't tested and which can change fast with the wavelength. The mean index doesn't rise from 656 nm to 486, where it is 2.42 and 2.25, so it has no Abbe number.", "Sunlight (AM1.5G) offers 14.8 mA/cm² above the band gap of 1.99 eV, of which a film 500 nm thick on a mirror, with no reflection at its front, absorbs 11.0 by direct transitions. With only the radiative loss of a perfect absorber with that gap, a film's efficiency would be 17.1%. That is as uncertain as the absorption near the edge.", "The shift exceeds the gap that it corrects, so the strength of the absorption near the edge is uncertain. Where that absorption is strong, the index is uncertain too, even at long wavelengths. In a magnet one shift for all transitions is crude, and those within an ion's own shell, which colour many such crystals, are missing. If p, d or f levels of Bi form a band edge, spin–orbit coupling mixes them, which can brighten a weak or forbidden transition, though not one that parity forbids."]}, "run_times": {"this_property": ["HSE06 single point with band energies (16 atoms, 36 k-points, bands at 8 k-points, spin-polarised): 47 s on 16 vCPUs (AMD EPYC).", "r²SCAN+U single point with independent-particle optics (16 atoms, 210 k-points, 145 bands, k·p interpolation between the k-points, spin-polarised): 98 s on 16 vCPUs (AMD EPYC).", "r²SCAN+U single point with independent-particle optics (16 atoms, 210 k-points, 1 k-point for the optics, 41 empty bands, spin-polarised): 87 s on 16 vCPUs (AMD EPYC).", "Together these used 62 vCPU-minutes."]}}